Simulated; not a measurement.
{"formula": "Y5As4Se", "space_group": "Immm", "property": "plasma frequency and Fermi velocity", "method": {"name": "r²SCAN", "program": "The DFT code and BoltzTraP2 26.3.1", "known_error": "In our tests on 28 metals, its plasma frequencies missed the measured ones by 13% in the median and were mostly too high, most of all in the magnets Fe and FeSn, at 1.7 and 2.6 times the measured."}, "notes": ["BoltzTraP2 interpolated the bands from 410 irreducible k-points. The sums over the Fermi surface are at 300 K, without spin–orbit coupling. The plasma frequency is Drude's, unscreened. All electrons are taken to have one mean free path λ, which isn't calculated. Correlations that make electrons heavier are left out."], "structure": {"cell": {"a": 4.111, "b": 5.802, "c": 20.568}, "sites": [["Y", "2a", 0, 0, 0], ["Y", "4i", 0, 0, 0.1997], ["Y", "4i", 0, 0, 0.3952], ["As", "4j", 0.5, 0, 0.0988], ["As", "4j", 0.5, 0, 0.2998], ["Se", "2d", 0.5, 0, 0.5]], "relaxed_in": "r²SCAN", "starting_structure": "a calculated one from the Alexandria database"}, "values": {"plasma_frequency_eV": 3.35, "rms_fermi_velocity_1e5_m_per_s": 7.62, "resistivity_times_mean_free_path_1e-16_ohm_m2": 34.4, "lowest_plasma_frequency_eV": 3.01, "highest_plasma_frequency_eV": 3.66, "resistivity_times_mean_free_path_along_best_axis_1e-16_ohm_m2": 28.9, "resistivity_times_mean_free_path_along_worst_axis_1e-16_ohm_m2": 42.6}, "ground_state": {"method": "r²SCAN", "program": "dft", "energy_above_hull_meV_per_atom": 3, "magnetic_order": "none"}, "notes_on_the_results": {"notes": ["The plasma frequency is 3.66 eV along b, 3.34 along a and 3.01 along c, with a root mean square of 3.35. On their own k-mesh, these sums have 0.18 states per eV and atom at the Fermi level.", "The resistivity times λ is 28.9 × 10⁻¹⁶ Ω m² along b, 34.4 along a and 42.6 along c, with a harmonic mean of 34.4."]}, "run_times": {"this_property": ["r²SCAN single point with band energies, 5 runs (10 atoms, 240 k-points): from 9 s (bands at 65 k-points) to 23 s (bands at 410 k-points) on 16 vCPUs (AMD EPYC), summing to 88 s.", "BoltzTraP2, band interpolation and Boltzmann transport, 3 runs (10 atoms, 4 bands): from 4 s (65 irreducible k-points) to 4 s (410 irreducible k-points) on 4 vCPUs (AMD EPYC), summing to 12 s.", "Together these used 24 vCPU-minutes."]}}